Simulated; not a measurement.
{"formula": "Sr2InBi4", "space_group": "P-4m2", "property": "electric field gradients and quadrupole couplings", "method": {"name": "r²SCAN+rVV10", "program": "dft", "known_error": "In our tests on 74 crystals, 83 quadrupole couplings of various elements lay typically 10% from the measured ones, and within 25% four times in five, though small ones can be far off."}, "notes": ["The gradients are for atoms at rest. Vzz is the tensor's principal value of largest size. A coupling is the size of eQVzz/h, for the isotope's tabulated quadrupole moment Q (Stone, IAEA, INDC(NDS)-0833, 2021, and for Bi arXiv:2503.19488). A site's number counts its element's sites in the structure's order. The gradients are calculated with harder PAW data than usual, which can change the gradients at elements other than Bi by about a tenth.", "Spin–orbit coupling is left out, which can move the gradients at and beside In and Bi. In our tests it moved some heavy elements' by next to nothing, and Bi's in Bi₂Se₃ by over half."], "caution": "Some of these results are doubtful; see the notes after them.", "values": {"sites": {"Sr": {"Vzz_1e21_V_per_m2": -2.55, "asymmetry": 0.23, "isotope": "87Sr", "quadrupole_coupling_size_MHz": 18.8, "highest_NQR_line_MHz": 3.13}, "In": {"Vzz_1e21_V_per_m2": -1.44, "asymmetry": 0.0, "isotope": "115In", "quadrupole_coupling_size_MHz": 26.9, "highest_NQR_line_MHz": 4.48}, "Bi1": {"Vzz_1e21_V_per_m2": -87.0, "asymmetry": 0.0, "Vzz_axis": "along c", "isotope": "209Bi", "quadrupole_coupling_size_MHz": 888, "highest_NQR_line_MHz": 148}, "Bi2": {"Vzz_1e21_V_per_m2": -78.9, "asymmetry": 0.0, "Vzz_axis": "along c", "isotope": "209Bi", "quadrupole_coupling_size_MHz": 805, "highest_NQR_line_MHz": 134}, "Bi3": {"Vzz_1e21_V_per_m2": -38.5, "asymmetry": 0.2, "Vzz_axis": "at right angles to c", "isotope": "209Bi", "quadrupole_coupling_size_MHz": 393, "highest_NQR_line_MHz": 65.2}}}, "structure": {"cell": {"a": 4.54, "c": 11.791}, "sites": [["Sr", "2g", 0, 0.5, 0.2605], ["In", "1a", 0, 0, 0], ["Bi", "1c", 0.5, 0.5, 0.5], ["Bi", "1d", 0, 0, 0.5], ["Bi", "2g", 0, 0.5, 0.8423]], "relaxed_in": "r²SCAN+rVV10", "starting_structure": "a calculated one from the Alexandria database"}, "ground_state": {"method": "r²SCAN+rVV10", "program": "dft", "energy_above_hull_meV_per_atom": 67, "magnetic_order": "none"}, "notes_on_the_results": {"notes": ["By Löwdin's projections, Bi1's p orbital along the axis of Vzz holds 1.38 electrons, and the two across it 0.96 each on average; Bi2's p orbital along the axis of Vzz holds 1.37 electrons, and the two across it 0.97 each on average; Bi3's p orbital along the axis of Vzz holds 1.34 electrons, and the two across it 1.13 each on average. These counts move charge from anions to cations, so they compare only between sites with like neighbours, and to about 0.03 electron. In our tests such counts followed large changes of a gradient, but not always those of about 10%.", "At Sr and In, a coarser mesh of k-points may change the gradient by up to a quarter, or by 0.04 × 10²¹ V/m² where it is small.", "The remaining notes are on the crystal's structure and ground state.", "Spin–orbit coupling takes the ground state's density of states at the Fermi level from 0.62 to 0.42 per eV per atom. So large a change may come from a sharp peak, and is then unreliable."]}, "run_times": {"this_property": ["r²SCAN+rVV10 single point with electric field gradients, 2 runs (7 atoms, 800 eV cutoff): 45 s (768 k-points) and 68 s (1,620 k-points) on 16 vCPUs (Intel Xeon).", "r²SCAN+rVV10 single point (7 atoms, 384 k-points): 46 s on 4 vCPUs (Intel Xeon).", "Together these used 33 vCPU-minutes."]}}